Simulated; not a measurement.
{"material": "A free film of tetragonal (P4₂/nmc) Hf0.5Zr0.5O2 with (112) faces, 8 layers of cations thick, at its crystal's own lattice, with 2 × (O replaced by 2 F) on each face of the cell", "series": ["A free film of tetragonal (P4₂/nmc) Hf0.5Zr0.5O2 with (112) faces, 8 layers of cations thick, at its crystal's own lattice, with both faces ended alike. What changes is the ending.", "A free film of a compound in the phase tetragonal (P4₂/nmc) with (112) faces, 8 layers of cations thick, at its crystal's own lattice, with 2 × (O replaced by 2 F) on each face of the cell. What changes is the compound.", "A free film of Hf0.5Zr0.5O2 with faces that come from the fluorite cube's {110}, 8 layers of cations thick, at its crystal's own lattice, with 2 × (O replaced by 2 F) on each face of the cell. What changes is the phase and its face.", "A free film of tetragonal (P4₂/nmc) Hf0.5Zr0.5O2 with (112) faces, 8 layers of cations thick, at its crystal's own lattice, with n × (O replaced by 2 F) on each face of the cell. What changes is the number n."], "method": "Plane-wave PAW DFT in VASP 6.6.1, with static nuclei and a 600 eV cutoff, on a neutral periodic film of Hf8Zr8O28F8 with 14 Å of vacuum and a dipole correction. It was cut from the crystal's r²SCAN+rVV10 structure (indexed on a cell of 3.580, 3.580 and 5.181 Å at 90.0°, 90.0° and 90.0°), with a face of 5.062 × 7.243 Å at 90.0°. Hf and Zr fill alternate planes, which cross the film. Energies are on a 2×1 k-mesh that is shifted off Γ. Levels are on a 2×2 one with Γ, which can miss a band's edge, and so are HSE06's energies, as differences from r²SCAN+rVV10's. One-shot HSE06 is HSE06's energy and levels on r²SCAN+rVV10's orbitals, without self-consistency. There is no vibrational energy, substrate or electrode. The learned potential PET-MAD, with an electrostatic term of ours, relaxed 519 arrangements of a face on 1 cut of the crystal, with the inside held, and then 45 whole films. It also relaxed 1 start made from the forms that like films take at another thickness or strain, in a smaller cell or in a like compound, or from its own with Hf and Zr exchanged. With steps from PET-MAD, r²SCAN+rVV10 relaxed 5 structures, and this is the lowest that keeps the phase. The others ended +0.00, -0.31, +0.52 and +0.52 eV from it. One that only DFT keeps may have little or no barrier against leaving its phase. No larger cell was searched, and no other phase unless this film or a like one fell into it. Every atom was free, with no symmetry. The other functionals' values are single points on that structure and on its crystal's. By our own marks, a film keeps its phase if at most a twentieth of its middle layers' bonds break, as few are new, and as vectors they lie within 0.3 Å of the crystal's on average, and keep 40% of the differences between their lengths. A bond that moves by over 1.2 Å counts as broken.", "known_errors": ["We have no measured energy for this sort of ending.", "The crystals' ionisation energies in HSE06, one-shot or self-consistent, against 9 from photoemission on oxides and GaN: 7% off on average (our mark is 10%), and 3 are too large in size; the changes between them are 71% off (mark 50%), and 24 of 27 go the right way. This missed our marks.", "A search with twice the effort, from another seed, found a lower form, by over 0.02 J/m², in 3 of 34 films with an ending or moved ions that keep their phase. The largest gain was 0.09 J/m², or 8% of their mean surface energy.", "The records give the forms so found, but a film with no such start may have missed as much.", "In PBEsol, Quantum ESPRESSO's energies for each area differ from VASP's by 1.1% on average, in 82 of our bare films.", "On average over the 306 of our bare Hf0.5Zr0.5O2 films that had both, one-shot HSE06 differs from self-consistent HSE06 by 0.2% in the energy for each area, +0.05 eV (+0.6%) in the ionisation energy and +0.13 eV (+2.4%) in the gap."], "doubts": ["Some of these results are doubtful; see the notes after them."], "thickness_at_the_crystal's_density_nm": 1.45, "r²SCAN+rVV10_phase": "Of the 96 bonds that its middle has as cut, it has broken 2, and it has made 0 new. As vectors they lie 0.15 Å from the crystal's, and have 119% of the differences between their lengths. The coordination there is 6.1. So it keeps its phase. It is only metastable, as another film that was found lies 0.31 eV a cell (20 meV per cation) lower in r²SCAN+rVV10, at the same lattice. Of the 96 bonds that that one's middle has as cut, it has broken 12, and it has made 0 new. As vectors they lie 0.48 Å from the crystal's, and have 131% of the differences between their lengths. The coordination there is 6.6. So it has left its phase, as it was cut. Of the compound's crystals that we calculated, each turned and strained to fit, the nearest to its middle is polar orthorhombic (Pca2₁), with the atoms a root-mean-square 0.09 Å off, and the next is tetragonal (P4₂/nmc), at 0.35 Å.", "energies": {"about": "The film's energy over that of its crystal and the gases, for the area of its two faces, so it's their mean. The cell takes up 8 HF and gives off 4 H2O, as free molecules at 0 K.", "surface_energy_J_per_m2": {"r²SCAN+rVV10": -0.472, "r²SCAN": -0.687, "PBEsol": -0.549, "LDA": -0.479, "one-shot HSE06": -0.681}, "the_compound's_usual_phase": "monoclinic (P2₁/c)", "the_film's_energy_over_that_phase's_crystal_and_the_gases_meV_per_cation": {"r²SCAN+rVV10": -40.3, "r²SCAN": -82.6, "PBEsol": -50.5, "LDA": -52.5, "one-shot HSE06": -69.0}, "its_own_crystal's_part_of_that_meV_per_cation": {"r²SCAN+rVV10": 94.9, "r²SCAN": 114.1, "PBEsol": 106.6, "LDA": 84.7, "one-shot HSE06": 125.9}, "coverage": "5.45 × (O replaced by 2 F) per nm²", "energy_of_the_change_from_the_bare_film_eV": {"for": "each (O replaced by 2 F)", "r²SCAN+rVV10": -2.571, "r²SCAN": -2.532, "PBEsol": -2.25, "LDA": -2.42, "one-shot HSE06": -2.372, "methods_agree_on_the_sign": "yes"}}, "r²SCAN+rVV10_stress": {"about": "The film's stress beyond its crystal's, as the mean of its two faces. It's positive where a face would shrink, and x is along the cell's first axis.", "surface_stress_N_per_m": {"xx": -1.19, "yy": -0.41, "xy": -0.05}}, "levels_eV": {"the_top's_vacuum_over_the_bottom's": {"r²SCAN+rVV10": 0.01, "r²SCAN": 0.01, "PBEsol": 0.01, "LDA": 0.01}, "about_the_edges": "Against the vacuum beside each face. The film's own edges are its last filled and first empty levels, wherever in the film they lie. The crystal's edges are those of the bulk, placed by the mean potential at the middle layers' cations, so they leave out surface states and confinement.", "the_film's_own_edges": {"r²SCAN+rVV10": {"top": {"ionisation_energy": 9.55, "electron_affinity": 4.47}, "bottom": {"ionisation_energy": 9.54, "electron_affinity": 4.47}, "gap": 5.08}, "one-shot HSE06": {"top": {"ionisation_energy": 10.29, "electron_affinity": 3.96}, "bottom": {"ionisation_energy": 10.28, "electron_affinity": 3.95}, "gap": 6.33}}, "the_crystal's_edges": {"r²SCAN+rVV10": {"top": {"ionisation_energy": 9.47, "electron_affinity": 4.66}, "bottom": {"ionisation_energy": 9.47, "electron_affinity": 4.65}, "gap": 4.82}, "one-shot HSE06": {"top": {"ionisation_energy": 10.18, "electron_affinity": 4.14}, "bottom": {"ionisation_energy": 10.17, "electron_affinity": 4.13}, "gap": 6.04}}}, "r²SCAN+rVV10_structure": {"about": "Coordinations are Hoppe's effective ones, with their weighted bond lengths. An anion's charge is Bader's, with its hydrogens'. A face's anions are those down to 1.2 Å under its outer layer of cations.", "space_group_within_0.05_A": "P1", "its_cut_leaves_two_like_faces": true, "the_crystal": {"coordination": 6.7, "bond_A": 2.15, "bader_charge_e": 2.68, "anions": ["8 O on 4 cations at 2.22 Å, -1.34 e"]}, "layers_of_cations_from_the_top": {"coordination": [5.3, 6.5, 6.0, 6.2, 6.2, 6.0, 6.5, 5.3], "bond_A": [2.021, 2.134, 2.124, 2.13, 2.129, 2.124, 2.134, 2.021], "bader_charge_e": [2.72, 2.69, 2.67, 2.67, 2.67, 2.67, 2.69, 2.72]}, "spacings_between_them_A": [1.717, 1.918, 1.794, 1.861, 1.794, 1.918, 1.717], "their_changes_from_the_crystal's_percent": [-5.2, 5.9, -0.9, 2.8, -0.9, 5.9, -5.2], "each_face's_anions_and_any_foreign_ones_inside": {"top": ["2 F on 1 cation at 1.89 Å, -0.67 e", "2 F on 2 cations at 2.15 Å, -0.76 e", "2 O on 3 cations at 2.06 Å, -1.30 e"], "bottom": ["2 F on 1 cation at 1.89 Å, -0.67 e", "2 F on 2 cations at 2.15 Å, -0.76 e", "2 O on 3 cations at 2.06 Å, -1.30 e"]}, "cell_A": [[5.062, 0.0, 0.0], [0.0, 7.243, 0.0], [0.0, 0.0, 30.3]], "fractional_positions": {"F": "0.0983 0.3682 0.7696; 0.8542 0.8628 0.7652; 0.6487 0.1627 0.7189; 0.3187 0.6554 0.7184; 0.8119 0.7290 0.2818; 0.1426 0.2177 0.2812; 0.3515 0.5182 0.2350; 0.5928 0.0150 0.2304", "Zr": "0.9840 0.3180 0.7114; 0.5132 0.5851 0.6514; 0.0046 0.8301 0.5899; 0.5054 0.0718 0.5301; 0.0048 0.3104 0.4701; 0.5029 0.5527 0.4106; 0.0085 0.7970 0.3489; 0.4790 0.0635 0.2887", "Hf": "0.9947 0.8145 0.7085; 0.4614 0.0893 0.6552; 0.9890 0.3259 0.5901; 0.4927 0.5722 0.5315; 0.9920 0.8109 0.4686; 0.4872 0.0567 0.4097; 0.9565 0.2929 0.3448; 0.4897 0.5680 0.2917", "O": "0.1712 0.0646 0.7019; 0.8057 0.5651 0.6989; 0.2597 0.3672 0.6627; 0.7301 0.8758 0.6593; 0.2429 0.8049 0.6449; 0.7460 0.2945 0.6434; 0.2600 0.1125 0.5979; 0.7609 0.6028 0.5978; 0.2614 0.5407 0.5861; 0.7745 0.0558 0.5800; 0.2695 0.8422 0.5394; 0.7543 0.3545 0.5353; 0.2540 0.2959 0.5239; 0.7630 0.7846 0.5238; 0.2627 0.5982 0.4765; 0.7553 0.0861 0.4763; 0.2552 0.0275 0.4648; 0.7688 0.5405 0.4609; 0.2734 0.3267 0.4201; 0.7587 0.8412 0.4142; 0.7581 0.2704 0.4024; 0.2577 0.7790 0.4023; 0.2399 0.0874 0.3569; 0.7369 0.5778 0.3552; 0.2232 0.5065 0.3405; 0.7524 0.0149 0.3380; 0.2993 0.8172 0.3011; 0.6651 0.3173 0.2983"}}, "notes_on_the_results": {"doubts": ["No barrier towards the lower film was calculated, so this one may only rest on a shoulder on the way there.", "The bare film leaves this phase, so the energy of the change from it includes that, and is only rough. "]}, "run_times": ["a crystal's r²SCAN+rVV10 relaxation in VASP, with steps from PET-MAD, 5 runs (12 to 24 atoms): 246 to 776 s each on 16 vCPUs (AMD EPYC, Intel Xeon).", "a search of the faces with the learned potential PET-MAD, 5 runs (48 to 52 atoms): 213 to 294 s each on 16 vCPUs (AMD EPYC, Intel Xeon).", "a film's r²SCAN+rVV10 relaxation in VASP, with steps from PET-MAD, 19 runs (48 to 52 atoms): 244 to 2,304 s each on 16 vCPUs (AMD EPYC, Intel Xeon).", "relaxations with the learned potential PET-MAD, 5 runs (48 to 52 atoms): 46 to 135 s each on 8 vCPUs (AMD EPYC, Intel Xeon).", "a film's single points in VASP, in r²SCAN+rVV10, r²SCAN, PBEsol and the LDA, with Bader's charges by critic2, 2 runs (48 to 52 atoms): 567 to 817 s each on 16 vCPUs (AMD EPYC).", "a film's one-shot HSE06 single point in VASP, after one in r²SCAN+rVV10, 2 runs (48 to 52 atoms): 950 to 1,057 s each on 16 vCPUs (AMD EPYC, Intel Xeon).", "a crystal's single points in VASP, in r²SCAN+rVV10, r²SCAN, PBEsol and the LDA, with Bader's charges by critic2 (12 atoms): 160 s on 8 vCPUs (Intel Xeon).", "a crystal's one-shot HSE06 single point in VASP, after one in r²SCAN+rVV10, 3 runs (12 atoms): 203 to 254 s each on 8 vCPUs (AMD EPYC).", "a crystal's single points in VASP, in r²SCAN+rVV10, r²SCAN, PBEsol and the LDA, with Bader's charges by critic2, 2 runs (12 atoms): 192 to 322 s each on 16 vCPUs (AMD EPYC).", "a film's HSE06 single point in VASP, after one in r²SCAN+rVV10 (48 atoms): 4,397 s on 32 vCPUs (AMD EPYC).", "a crystal's HSE06 single point in VASP, after one in r²SCAN+rVV10 (12 atoms): 899 s on 32 vCPUs (AMD EPYC).", "a molecule's r²SCAN+rVV10 relaxation in VASP, and its single points in the other functionals, 2 runs (2 to 3 atoms): 457 to 496 s each on 16 vCPUs (AMD EPYC)."]}